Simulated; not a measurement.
{"formula": "TlScGeBr6", "space_group": "P312", "property": "relaxed structure and formation energy", "method": {"name": "r²SCAN+rVV10", "program": "our DFT code"}, "notes": ["A learned potential took the relaxation's first steps, and DFT finished it. No distortion of lower symmetry was looked for, except any that an order of spins or orbitals brings, so the crystal may be unstable against one.", "The values with spin–orbit coupling rest on a further run, with no atom moved. All the others leave it out. In our tests on six compounds, our DFT code and VASP differed by 0.01 eV per atom on average in the coupling's effect on the formation energy.", "The hull is built from a list of measured and predicted phases of these elements, in the same method. Most of those were relaxed by a learned potential and then loosely by DFT, which in a few left the potential's cell as it was.", "In our tests the cohesive energies of 22 transition metals missed by 0.4 eV per atom on average, and a compound carries its elements' errors in proportion.", "Without spin–orbit coupling, which lowers free atoms of Tl, Pb, Bi and Po, the cohesive energy is too high.", "Our list of phases has no other structure of this formula, so none was compared.", "The gap of a halide in r²SCAN+rVV10 is typically 25 to 35% too narrow, by our tests."], "values": {"formation_energy_eV_per_atom": -1.251, "energy_above_hull_meV_per_atom": 35, "cohesive_energy_eV_per_atom": 3.42, "band_gap_eV": 2.72, "gap_is_direct": false, "least_direct_gap_eV": 2.83, "density_g_per_cm3": 4.47, "volume_Å3_per_atom": 33.1, "magnetic_order": "none", "formation_energy_with_spin_orbit_eV_per_atom": -1.228, "band_gap_with_spin_orbit_eV": 2.65, "least_direct_gap_with_spin_orbit_eV": 2.79, "dimensions_of_bonding": 3, "is_polar": false, "nearest_neighbours_Å": {"Sc–Br": 2.65, "Ge–Br": 2.78, "Tl–Br": 3.24}, "neighbours": {"Tl": "6 Br at 3.24 Å [TlBr₆ octahedron]", "Sc": "6 Br at 2.65 Å [ScBr₆ octahedron, angles 85 to 97°]", "Ge": "6 Br at 2.78 Å [GeBr₆ octahedron, angles 80 to 97°]", "Br": "1 Sc at 2.65 Å, 1 Ge at 2.78 Å (Sc–Br–Ge 97°) and 1 Tl at 3.24 Å"}, "lowest_mixture_of_other_formulas": [{"formula": "TlGeBr3", "space_group": "P2_12_12_1", "share_of_atoms": 0.556, "formation_energy_eV_per_atom": -0.75, "structure_is_by_analogy": true}, {"formula": "ScBr3", "space_group": "R-3", "share_of_atoms": 0.444, "formation_energy_eV_per_atom": -1.954, "structure_is_by_analogy": true}], "energy_above_that_mixture_meV_per_atom": 35}, "structure": {"cell": {"a": 7.064, "c": 6.893}, "sites": [["Tl", "1a", 0, 0, 0], ["Sc", "1d", "1/3", "2/3", 0.5], ["Ge", "1f", "2/3", "1/3", 0.5], ["Br", "6l", 0.0139, 0.3797, 0.2742]], "relaxed_in": "r²SCAN+rVV10", "before_relaxation": {"source": "a calculated one from the Alexandria database", "space_group": "P312", "cell": {"a": 7.153, "c": 7.257}, "sites": [["Tl", "1a", 0, 0, 0], ["Sc", "1d", "1/3", "2/3", 0.5], ["Ge", "1f", "2/3", "1/3", 0.5], ["Br", "6l", 0.0153, 0.3779, 0.2855]]}}, "notes_on_the_results": {"notes": ["Through its 6 Br, Tl shares corners with 6 Sc and 6 Ge. Through its 6 Br, Sc shares edges with 3 Ge, and corners with 6 Tl. Through its 6 Br, Ge shares edges with 3 Sc, and corners with 6 Tl.", "The formation energy is relative to hcp Tl, hcp Sc (ferromagnetic in r²SCAN+rVV10, unlike the real metal; the moments lower that metal by about 40 meV per Sc atom), diamond Ge and solid Br₂.", "No moments survive from a start with parallel spins.", "The band gap is indirect, from Γ to a point near k = (0.19, 0.19, 0.43). The least direct gap lies at a point near k = (0, 0, 0.06). Here k is in the reciprocal axes of the conventional cell."], "on_the_method": {"known_error": "On compounds with a large volume per atom in our tests, it missed measured formation enthalpies by 0.06 eV per atom and volumes by 1.7% on average. Its competing phases and elements may have used any of our builds. Put on one zero, their energies agreed within 0.13 meV per atom in nine of ten, but about one magnetic run in fifty ended in another state."}}, "run_times": {"relaxation_and_ground_state": ["The learned potential PET-MAD, first guess at the structure, which DFT may not use (9 atoms): 16 s on 4 vCPUs (AMD EPYC).", "Our DFT code, r²SCAN+rVV10 single point, 2 runs (9 atoms): 9 s (3×3×3 k-mesh) and 18 s (48 k-points, spin-polarised) on 4 vCPUs (Intel Xeon).", "Our DFT code, r²SCAN+rVV10 relaxation, 2 runs (9 atoms): 22 s (4×4×4 k-mesh, 2 steps) and 40 s (48 k-points, 7 steps) on 4 vCPUs (Intel Xeon).", "Our DFT code, r²SCAN+rVV10 relaxation (9 atoms, 150 k-points, 2 steps): 7 s on 16 vCPUs (Intel Xeon).", "Our DFT code, r²SCAN+rVV10 single point with band energies, 3 runs (9 atoms, 4×4×4 k-mesh): from 20 s (bands at 16 k-points) to 26 s (bands at 35 k-points) on 4 vCPUs (Intel Xeon), summing to 70 s.", "Our DFT code, r²SCAN+rVV10+SOC single point with band energies (9 atoms, 3×3×3 k-mesh, bands at 12 k-points): 10 s on 16 vCPUs (Intel Xeon).", "Together these used 16 vCPU-minutes."]}}